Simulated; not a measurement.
{"formula": "NaGaCr2O8", "space_group": "C2/m", "property": "elastic stiffness", "method": {"name": "r²SCAN, from the stresses under strains of about 1% with the atoms relaxed, at 0 K", "program": "dft", "known_error": "In our tests of r²SCAN on semiconductors and insulators without moments, the bulk modulus was typically 6% from the measured one (167 crystals), and the shear modulus 4%, mostly too high (57)."}, "notes": ["The constants are the independent ones, in Voigt's notation, with x along a and y in the plane of a and b.", "The first three moduli are a polycrystal's, as Hill's means of Reuss's and Voigt's bounds, and they give the sound speeds and the Debye temperature. The hydrostatic bulk modulus is a single crystal's, in the limit of zero pressure. The minimum conductivity is Cahill's estimate of what vibrations alone would carry in the same solid fully disordered, at high temperature, and isn't the crystal's.", "An elastically stable crystal can still have unstable vibrations.", "The remaining notes are on the crystal's structure and ground state.", "The gap in r²SCAN is typically 20 to 30% too narrow, by our tests."], "caution": "Some of these results are doubtful; see the notes after them.", "values": {"bulk_modulus_GPa": 45.0, "shear_modulus_GPa": 30.5, "young_modulus_GPa": 74.6, "poisson_ratio": 0.22, "elastically_stable": true, "elastic_constants_GPa": {"C11": 78.8, "C12": 38.9, "C13": 16.2, "C22": 178, "C23": 30.5, "C33": 51.5, "C44": 37.3, "C55": 20.8, "C66": 35.5, "C15": -13.4, "C25": -4.0, "C35": -1.7, "C46": -3.7}, "density_g_per_cm3": 3.43, "hydrostatic_bulk_modulus_GPa": 36.8, "bulk_modulus_bounds_GPa": [36.8, 53.3], "shear_modulus_bounds_GPa": [27.4, 33.6], "universal_anisotropy_index": 1.6, "bulk_over_shear_modulus": 1.48, "young_moduli_along_x_y_z_GPa": [61.0, 148, 45.0], "linear_compressibilities_along_x_y_z_per_TPa": [10.4, 0.8, 15.9], "longitudinal_sound_speed_km_per_s": 4.99, "transverse_sound_speed_km_per_s": 2.98, "mean_sound_speed_km_per_s": 3.3, "debye_temperature_K": 417, "minimum_lattice_thermal_conductivity_W_per_m_K": 1.1}, "structure": {"cell": {"a": 8.435, "b": 5.461, "c": 6.819, "beta": 90.57}, "sites": [["Na", "2a", 0, 0, 0], ["Ga", "2c", 0, 0, 0.5], ["Cr", "4i", 0.3624, 0, 0.7254], ["O", "4i", 0.2295, 0, 0.5501], ["O", "4i", 0.281, 0, 0.934], ["O", "8j", 0.026, 0.2474, 0.294]], "relaxed_in": "r²SCAN", "starting_structure": "a calculated one from the Materials Cloud three-dimensional crystals database, as copied in the data set Massive Atomic Diversity"}, "ground_state": {"method": "r²SCAN", "program": "dft", "energy_above_hull_meV_per_atom": 0, "magnetic_order": "none"}, "notes_on_the_results": {"notes": ["The crystal is so anisotropic that its polycrystal's bulk modulus, and what follows from that, is only a rough guide."]}, "run_times": {"this_property": ["r²SCAN relaxation in a fixed cell for the elastic constants, 9 runs (12 atoms, 147 k-points): from 6 s (1 step) to 40 s (5 steps) on 16 vCPUs (AMD EPYC), summing to 2.6 min."]}}